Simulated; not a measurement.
{"formula": "BaSi6ON8", "space_group": "Imm2", "property": "point defect", "of": {"defect": "interstitial H"}, "method": {"name": "HSE06 supercell at one k-point, with the atoms held where r²SCAN left them after a search in PBEsol, and corrected for its size", "program": "VASP 6.6.1, with our DFT code for the band gap and the permittivities, and pydefect 0.10.1 for the correction", "known_error": "Hydrogen's levels were 0.09 eV from measured ones on average in eight semiconductors, though in wide gaps it came out deep where a shallow state is also seen."}, "notes": ["Charges from +1 to −1 were calculated, in a supercell of 64 atoms whose images lie 9.5 Å apart. There, at one mean-value k-point, away from Γ, VASP relaxed eleven defect structures with PBEsol, and then, with r²SCAN, the best at each charge that the defect held. A relaxation stops, often at its first step in the second functional, once it is predicted to gain under 4 meV more in the first or 8 meV in the second, and that gain is counted. One that runs out of steps may have up to 50 meV left. The size correction (after Kumagai and Oba) uses a static permittivity of 11.3 to 11.9 by axis.", "Only its likeliest places were calculated, so a lower one may have been missed. Only the nearest neighbours are listed, so longer bonds may be left out.", "The remaining notes are on the crystal's structure and ground state.", "The gap in r²SCAN is typically 20 to 30% too narrow, by our tests."], "caution": "Some of these results are doubtful; see the notes after them.", "values": {"host_band_gap_eV": 5.62, "stable_charges": [1, -1], "transition_levels": [{"charges": "+1/-1", "above_valence_band_eV": 3.14, "below_conduction_band_eV": 2.49}]}, "structure": {"cell": {"a": 8.12, "b": 9.717, "c": 4.841}, "sites": [["Ba", "2a", 0, 0, 0], ["Si", "4d", 0, 0.339, 0.4615], ["Si", "8e", 0.1959, 0.3406, 0.9653], ["O", "2b", 0, 0.5, 0.379], ["N", "4c", 0.2282, 0, 0.4356], ["N", "4d", 0, 0.3121, 0.8111], ["N", "8e", 0.1747, 0.2776, 0.3037]], "relaxed_in": "r²SCAN", "starting_structure": "a calculated one from the Materials Project"}, "ground_state": {"method": "r²SCAN", "program": "our DFT code", "energy_above_hull_meV_per_atom": 0, "magnetic_order": "none"}, "notes_on_the_results": {"notes": ["VASP then ran HSE06 on three of the defect's structures and on the perfect cell, with the atoms held. Those are the states that were stable in r²SCAN or might become so, and the hybrid hasn't tested any other charge. The valence-band top is the perfect cell's highest level, moved by r²SCAN's step from its k-point to the true top, and the gap of 5.6 eV is HSE06's by our DFT code.", "As the Fermi level rises through the gap, the defect's charge goes from +1 to −1. (+1/−1) lies 3.14 eV above the valence-band top and 2.49 eV below the conduction-band bottom. It takes more than one electron at once (negative U), and there the charge 0 lies 1.27 eV higher.", "Counting from the valence-band top, the study from r²SCAN's energies, in the same gap, has (+1/−1) at 3.10 eV.", "At a charge of +1, it has 1 N at 1.03 Å. At a charge of −1, it has 1 Si at 1.59 Å.", "HSE06 often makes so wide a gap too narrow, by a few tenths of an eV or, in the widest, by over 2 eV, so levels may lie further from one edge or both than is given, and one just inside the true gap may be missed."]}, "run_times": {"this_property": ["Our DFT code, r²SCAN single point (16 atoms, 45 k-points): 7 s on 4 vCPUs (AMD EPYC).", "Our DFT code, HSE06 single point with band energies (16 atoms, 32 k-points, bands at 3 k-points): 35 s on 16 vCPUs (AMD EPYC).", "Our DFT code, r²SCAN single point with band energies (16 atoms, 108 k-points, bands at 4 k-points): 18 s on 4 vCPUs (AMD EPYC).", "Our DFT code, r²SCAN DFPT Γ-point phonons, permittivity and Born charges with their ground state (16 atoms, 45 k-points, further k-points of its own for the field's response): 31 s on 16 vCPUs (AMD EPYC).", "pydefect, finite-size charge corrections, 13 runs: 2 to 3 s each on 4 vCPUs, summing to 28 s.", "Its runs, timed or not, include those on the perfect crystal, and the semilocal search for the defect's structures."]}}